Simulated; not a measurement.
{"formula": "Tl2SrSnCl6", "space_group": "R3", "property": "refractive index and optical absorption", "method": {"name": "r²SCAN+rVV10 by independent particles, moved to HSE06's gap, without excitons, local fields, phonons or spin–orbit coupling", "program": "dft", "known_error": "In our tests on 54 crystals with direct gaps over 1.2 eV, it missed the refractive index measured below the gap by 3% on average, while Abbe numbers were about a quarter too high, and absorption near the edge was often only half the measured."}, "notes": ["If p, d or f levels of Tl form a band edge, spin–orbit coupling mixes them, which can brighten a weak or forbidden transition, though not one that parity forbids, and can shrink the spread between polarisations.", "The onsets share the error of HSE06's gap. In our tests on 150 semiconductors to which it gave 1 to 4 eV, HSE06 missed the measured gap by 0.3 eV on average, and was up to about 1 eV too narrow in ionic ones.", "In our tests on five halides of Tl or Pb, HSE06's gap with the coupling was 0.4 to 1.0 eV narrower than the measured one.", "Coordinates of k are in the reciprocal axes of the conventional cell.", "The remaining notes are on the crystal's structure and ground state.", "Without spin–orbit coupling, the gap in r²SCAN+rVV10 of a halide of Tl or Pb is typically about 10% too narrow.", "With spin–orbit coupling a gap in r²SCAN+rVV10 is usually too narrow, so it needn't be nearer the real one than the gap without."], "caution": "Some of these results are doubtful; see the notes after them.", "structure": {"cell": {"a": 7.859, "c": 17.593}, "sites": [["Tl", "3a", 0, 0, 0], ["Tl", "3a", 0, 0, 0.5004], ["Sr", "3a", 0, 0, 0.2378], ["Sn", "3a", 0, 0, 0.7377], ["Cl", "9b", 0.0777, 0.3748, 0.7984], ["Cl", "9b", 0.0918, 0.7234, 0.307]], "relaxed_in": "r²SCAN+rVV10", "starting_structure": "a calculated one from the Alexandria database"}, "values": {"refractive_index_at_long_wavelengths": 1.93, "electronic_permittivity": 3.73, "refractive_index_at_589_nm": 1.99, "refractive_index_at_589_nm_by_polarisation": {"across c": 2.0, "along c": 1.97}, "birefringence_at_long_wavelengths": 0.036, "birefringence_at_589_nm": 0.037, "abbe_number": 21, "onset_of_direct_absorption_at_1_per_μm_eV": 4.11, "onset_above_band_gap_eV": 0.11, "onset_of_direct_absorption_at_10_per_μm_eV": 4.49, "direct_absorption_at_589_nm_per_μm": 0, "efficiency_of_an_ideal_solar_cell_0.5_μm_thick_by_direct_absorption_percent": 0.0}, "ground_state": {"method": "r²SCAN+rVV10", "program": "dft", "energy_above_hull_meV_per_atom": 69, "magnetic_order": "none"}, "notes_on_the_results": {"notes": ["Every transition is moved up by 0.59 eV, which makes the least direct gap 4.00 eV, as in HSE06. That is also its band gap.", "The transition across r²SCAN+rVV10's least direct gap, at the zone-boundary point k = (0, 0, 1.5), is weak: its Kane energy 2|p|²/m is 0.40 eV, as a mean over polarisations (0.00 across c and 1.2 along c). The first transition at that point whose mean Kane energy is 1 eV or more lies 1.25 eV higher.", "Some polarisation reaches 1 per μm at 4.02 eV, and at 4.35 eV all of them do, a spread of 0.33 eV. By axis, it is first reached at 4.35 eV across c and 4.02 eV along c.", "Up to 11 eV, the mean ε₂, smoothed by 0.1 eV, has peaks of 3.9 at 5.3 eV and 7.2 at 7.1 eV.", "Spin–orbit coupling, which is left out, narrows the least direct gap by 0.14 eV, and may move the onsets by as much.", "The remaining notes are on the crystal's structure and ground state.", "The crystal's relaxation moved far from the starting structure."]}, "run_times": {"this_property": ["HSE06 single point with band energies (10 atoms, 3×3×3 k-mesh, bands at 4 k-points): 25 s on 16 vCPUs (Intel Xeon).", "r²SCAN+rVV10 single point with independent-particle optics (10 atoms, 4×4×4 k-mesh, 106 bands, k·p interpolation between the k-points): 1.7 min on 4 vCPUs (Intel Xeon).", "r²SCAN+rVV10 single point with independent-particle optics (10 atoms, 4×4×4 k-mesh, 1 k-point for the optics, 28 empty bands): 40 s on 4 vCPUs (Intel Xeon).", "Together these used 16 vCPU-minutes."]}}